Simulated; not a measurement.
{"formula": "LaSnBi", "space_group": "Cmcm", "property": "Bader charges", "method": {"name": "r²SCAN+rVV10, with Bader's analysis of the density", "program": "our DFT code", "known_error": "In our tests on over 100 crystals, our DFT code's and VASP's mean charges of an element differed by 0.01 e in the median, and by about 0.3 e at most, in perchlorates, where our DFT code's match a calculation with all the electrons."}, "notes": ["A Bader charge is not an oxidation state: in a salt it's usually smaller, and in an alloy it also counts how the atoms share the space.", "Our own script averages the atoms' charges, and gives any maximum of the density on a bond between two like atoms of a non-metal or metalloid to those atoms.", "Electrons between the atoms, as in an electride, count as an atom's unless the density has a maximum there.", "The values leave out spin–orbit coupling."], "values": {"mean_charges_e": {"La": 1.43, "Sn": -0.89, "Bi": -0.54}, "mean_basin_volumes_Å3": {"La": 24.5, "Sn": 34.4, "Bi": 34.3}}, "structure": {"cell": {"a": 4.646, "b": 17.955, "c": 4.469}, "sites": [["La", "4c", 0, 0.1041, 0.25], ["Sn", "4c", 0, 0.4478, 0.25], ["Bi", "4c", 0, 0.749, 0.25]], "relaxed_in": "r²SCAN+rVV10", "starting_structure": "a calculated one from the Alexandria database"}, "ground_state": {"method": "r²SCAN+rVV10", "program": "our DFT code", "energy_above_hull_meV_per_atom": 5, "magnetic_order": "none"}, "run_times": {"this_property": ["Our DFT code, r²SCAN+rVV10 single point with Bader charges (6 atoms, 448 k-points): 24 s on 4 vCPUs (AMD EPYC)."]}}